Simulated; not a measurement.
{"formula": "La12Fe6Ge", "space_group": "Im-3", "property": "electric field gradients and quadrupole couplings", "method": {"name": "r²SCAN", "program": "dft", "known_error": "In our tests on 74 crystals, none a known magnet or with a U, 83 quadrupole couplings lay typically 10% from the measured ones, but small ones can be far off, and in four salts with nearly degenerate d orbitals Fe's Mössbauer splittings were mostly 1.6 to 3 times too large."}, "notes": ["The gradients are for atoms at rest. Vzz is the tensor's principal value of largest size. A coupling is the size of eQVzz/h, for the isotope's tabulated quadrupole moment Q (Stone, IAEA, INDC(NDS)-0833, 2021).", "The remaining notes are on the crystal's structure and ground state.", "r²SCAN puts the magnetic metals Cr, Fe and Co too low in energy beside many of their compounds, so one that has been made can seem unstable, most of all where that element is among its competing phases.", "A non-collinear magnetic order, of which none was calculated, may be lower.", "r²SCAN can give a metal moments that are too large, or that the real one lacks, and can choose the wrong order."], "caution": "Some of these results are doubtful; see the notes after them.", "structure": {"cell": {"a": 10.233}, "sites": [["La", "24g", 0, 0.1936, 0.2962], ["Fe", "12e", 0.1084, 0, 0.5], ["Ge", "2a", 0, 0, 0]], "relaxed_in": "r²SCAN", "starting_structure": "a guess, made by putting other elements into a known structure and scaling its cell"}, "values": {"sites": {"La": {"Vzz_1e21_V_per_m2": -10.2, "asymmetry": 0.74, "isotope": "139La", "quadrupole_coupling_size_MHz": 50.6, "highest_NQR_line_MHz": 10.2}, "Fe": {"Vzz_1e21_V_per_m2": 2.6, "asymmetry": 0.41}, "Ge": {"Vzz_1e21_V_per_m2": -2.47, "asymmetry": 0.94, "isotope": "73Ge", "quadrupole_coupling_size_MHz": 11.7, "highest_NQR_line_MHz": 1.81}}}, "ground_state": {"method": "r²SCAN", "program": "dft", "energy_above_hull_meV_per_atom": 191, "magnetic_order": "antiferromagnetic"}, "notes_on_the_results": {"notes": ["At Fe and Ge, a coarser mesh of k-points may change the gradient by up to a quarter, or by 0.04 × 10²¹ V/m² where it is small.", "The gradients are those of the magnetic state, whose order, uneven filling of the orbitals or slight distortion can give a site a gradient or an asymmetry that the structure's symmetry forbids. Where it makes a site's atoms differ, the largest is given. Vzz runs from −10.2 to −6.6 at La and from +2.08 to +2.60 at Fe. An NQR line leaves out the hyperfine field of that order, which would split it.", "Where the asymmetry is near 1, Vzz's sign and axis say little.", "The remaining notes are on the crystal's structure and ground state.", "In its magnetic order, a distortion strains the crystal by up to 1.9% and shifts atoms by up to 0.10 Å, which is averaged out in the structure that is given."]}, "run_times": {"this_property": ["r²SCAN single point with electric field gradients, 2 runs (38 atoms, spin-polarised): 5.7 min (54 k-points) and 6.4 min (96 k-points) on 16 vCPUs (Intel Xeon)."]}}